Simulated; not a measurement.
{"formula": "Sc2GeSe4", "space_group": "Fd-3m", "property": "band gap", "method": {"name": "HSE06, without phonons or spin–orbit coupling, but for the values that name the coupling", "program": "dft", "known_error": "In our tests on 150 semiconductors to which it gave 1 to 4 eV, HSE06 missed the measured gap by 0.3 eV on average, and was up to about 1 eV too narrow in ionic ones."}, "notes": ["HSE06's band edges were sought on its k-mesh, at points where the ground state's bands lie at or near their edges, and where its own levels pointed to a narrower gap. So a place that symmetry doesn't fix is usually taken from those bands, and is only rough.", "Coordinates of k are in the reciprocal axes of the conventional cell."], "caution": "The crystal's structure or ground state is in some doubt; see the notes after the results.", "values": {"band_gap_eV": 1.25, "gap_type": "indirect", "valence_top_at": "W", "conduction_bottom_at": "Γ", "least_direct_gap_eV": 1.29, "least_direct_gap_at": "near k = (0.83, 0.66, 0)", "band_gap_with_spin_orbit_eV": 1.22}, "structure": {"origin_choice": 2, "cell": {"a": 11.253}, "sites": [["Sc", "16c", 0, 0, 0], ["Ge", "8b", 0.375, 0.375, 0.375], ["Se", "32e", 0.2402, 0.2402, 0.2402]], "relaxed_in": "r²SCAN+rVV10", "starting_structure": "a calculated one from the Open Quantum Materials Database"}, "ground_state": {"method": "r²SCAN+rVV10", "program": "dft", "energy_above_hull_meV_per_atom": 88, "band_gap_eV": 0.8, "magnetic_order": "none"}, "notes_on_the_results": {"notes": ["The gap with spin–orbit coupling is HSE06's, less the 0.03 eV that the coupling takes from the gap in r²SCAN on this structure.", "The remaining notes are on the crystal's structure and ground state.", "Another structure of this formula, one built by analogy in space group Pnma, lies 16 meV per atom below the crystal."]}, "run_times": {"this_property": ["HSE06 single point with band energies (14 atoms, 4×4×4 k-mesh, bands at 2 k-points): 58 s on 16 vCPUs (AMD EPYC).", "r²SCAN single point, 2 runs (14 atoms): 8 s (3×3×3 k-mesh) and 10 s (5×5×5 k-mesh) on 4 vCPUs (AMD EPYC).", "r²SCAN single point with band energies, 3 runs (14 atoms, 4×4×4 k-mesh): from 12 s (bands at 15 k-points) to 16 s (bands at 33 k-points) on 4 vCPUs (AMD EPYC), summing to 42 s.", "r²SCAN+SOC single point with band energies (14 atoms, 4×4×4 k-mesh, with a search for the band edges over many further k-points): 16 s on 16 vCPUs (AMD EPYC).", "Together these used 24 vCPU-minutes.", "Of these, the runs added for a study of the band edges with spin–orbit coupling (methods run: r²SCAN, r²SCAN+SOC) used 8.3 vCPU-minutes.", "A calculation may also rest on runs that weren't added for it."]}}